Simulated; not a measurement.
{"formula": "LaMg2Al9", "space_group": "R-3m", "property": "surface energy and work function", "of": {"face": "(0 0 0 1)", "terminations": ["half a plane of Mg, with Al at 0.58 Å beneath it as cut", "half a plane of Mg, with 3 Al at 1.55 Å beneath it as cut"]}, "method": {"name": "r²SCAN on a slab", "program": "dft", "known_error": "In our r²SCAN tests, work functions were 0.2 eV too low on average and up to 0.7 (37 faces of 16 crystals), and five elements' mean surface energies within 21% of measurement; compounds' are untested."}, "notes": ["The surface stress is rough: in our test on one face of a metal, it went from 0.8 to 1.9 N/m with the mesh and the thickness.", "The cut leaves half of one plane on each side, and a face that ends in a whole plane can have very different values.", "The cut breaks 34.0 Mg–Al (3.14 to 3.25 Å), 11.3 Al–Al (2.68 Å), 5.7 Mg–Mg (3.40 Å) and 1.9 La–Mg (3.76 Å) bonds per nm², for the two new faces together.", "The slab's two sides differ, so its energy and stress are their means, and any pair of numbers is in the order of the terminations.", "The slab is bare and stoichiometric. A learned potential (PET-OMat) chose its cut and starting positions, from which r²SCAN relaxed it, with its middle held. A reconstruction may have been missed, and no other thickness was tried."], "structure": {"cell": {"a": 5.53, "c": 26.062}, "sites": [["La", "3a", 0, 0, 0], ["Mg", "6c", 0, 0, 0.1443], ["Al", "3b", 0, 0, 0.5], ["Al", "6c", 0, 0, 0.3349], ["Al", "18h", 0.1644, 0.8356, 0.2487]], "relaxed_in": "r²SCAN", "starting_structure": "a calculated one from the Alexandria database", "slab": {"atoms": 48, "thickness_A": 17.4, "surface_cell": {"a": 5.53, "b": 9.58, "gamma": 90.0}}}, "values": {"mean_surface_energy_J_per_m2": 0.93, "work_function_eV": [4.03, 3.71], "mean_tensile_surface_stress_averaged_over_directions_N_per_m": 0.9, "outer_atoms_move_out_from_slab_middle_A": [{"Mg": -0.26}, {"Mg": -0.53}]}, "ground_state": {"method": "r²SCAN", "program": "dft", "energy_above_hull_meV_per_atom": 22, "magnetic_order": "none"}, "notes_on_the_results": {"notes": ["Another cut of this face gives 0.83 J/m², as the mean of its two sides.", "Another cut of this face gives 1.02 J/m²."]}, "run_times": {"this_property": ["The learned potential PET-OMat, first guess at the structure, which DFT may not use (12 atoms): 6 s on 4 vCPUs (AMD EPYC).", "The learned potential PET-OMat, screening and relaxations of candidate slabs, 4 runs (at most 112 atoms): from 36 s (1 face) to 4.9 min (12 faces) on 16 vCPUs, summing to 7.8 min.", "r²SCAN relaxation in a fixed cell, 6 runs (cell with vacuum): from 10 s (24 atoms, 49 k-points, 4 steps) to 89 s (72 atoms, 16 k-points, 5 steps) on 16 vCPUs, summing to 3.9 min.", "r²SCAN single point, 11 runs: from 12 s (12 atoms, 840 k-points) to 77 s (48 atoms, 60 k-points, cell with vacuum) on 16 vCPUs, summing to 6.1 min.", "Together these used 4.8 vCPU-hours.", "These runs were for 6 cuts of its faces together."]}}